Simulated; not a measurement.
{"formula": "BaOs4Sb12", "space_group": "Im-3", "property": "relaxed structure and formation energy", "method": {"name": "r²SCAN", "program": "dft", "known_error": "On compounds other than oxides and halides in our tests, it missed measured formation enthalpies by 0.06 eV per atom and volumes by 1.6% on average. Its competing phases and elements may have used any of our builds. Put on one zero, their energies agreed within 0.13 meV per atom in nine of ten, but about one magnetic run in fifty ended in another state."}, "notes": ["A learned potential took the relaxation's first steps, and DFT finished it. No distortion of lower symmetry was looked for, except any that an order of spins or orbitals brings, so the crystal may be unstable against one.", "The values with spin–orbit coupling rest on a further run, with no atom moved. All the others leave it out.", "The hull is built from a list of measured and predicted phases of these elements, in the same method. Most of those were relaxed by a learned potential and then loosely by DFT, which in a few left the potential's cell as it was.", "In our tests the cohesive energies of 22 transition metals missed by 0.4 eV per atom on average, and a compound carries its elements' errors in proportion.", "The states at the Fermi level are averaged over about 0.1 eV.", "The formation energy is relative to bcc Ba, hcp Os and rhombohedral Sb.", "Our list of phases has no other structure of this formula, so none was compared."], "values": {"formation_energy_eV_per_atom": -0.233, "energy_above_hull_meV_per_atom": 0, "cohesive_energy_eV_per_atom": 4.06, "band_gap_eV": 0.0, "states_at_fermi_level_per_eV_per_atom": 0.75, "unenhanced_sommerfeld_coefficient_mJ_per_K2_per_mol_of_atoms": 1.77, "density_g_per_cm3": 9.43, "volume_Å3_per_atom": 24.44, "magnetic_order": "none", "formation_energy_with_spin_orbit_eV_per_atom": -0.23, "band_gap_with_spin_orbit_eV": 0.0, "states_at_fermi_level_with_spin_orbit_per_eV_per_atom": 0.65, "dimensions_of_bonding": 3, "is_polar": false, "nearest_neighbours_Å": {"Os–Sb": 2.65, "Ba–Sb": 3.56}, "neighbours": {"Ba": "12 Sb at 3.56 Å", "Os": "6 Sb at 2.65 Å [octahedron, angles 83 to 97°]", "Sb": "2 Os at 2.65 Å (125° apart), 2 Sb at 2.95 and 2.98 Å and 1 Ba at 3.56 Å [4 more Sb at 3.53 Å]"}, "lowest_mixture_of_other_formulas": [{"formula": "OsSb2", "space_group": "Pnnm", "share_of_atoms": 0.706, "formation_energy_eV_per_atom": -0.061, "structure_is_from": "the Materials Project"}, {"formula": "BaSb3", "space_group": "C2/m", "share_of_atoms": 0.235, "formation_energy_eV_per_atom": -0.694, "structure_is_from": "the Materials Project"}, {"formula": "Sb", "share_of_atoms": 0.059}], "energy_above_that_mixture_meV_per_atom": -26}, "measured": ["Measured: Sommerfeld coefficient 2.71 mJ/(K²·mol of atoms) (filled skutterudite, C/T extrapolated to 0 K).", "Measured: band gap 0 eV (filled skutterudite, a metal, no gap)."], "structure": {"cell": {"a": 9.402}, "sites": [["Ba", "2a", 0, 0, 0], ["Os", "8c", 0.25, 0.25, 0.25], ["Sb", "24g", 0, 0.1586, 0.3433]], "relaxed_in": "r²SCAN", "before_relaxation": {"source": "a calculated one from the Materials Project", "space_group": "Im-3", "cell": {"a": 9.405}, "sites": [["Ba", "2a", 0, 0, 0], ["Os", "8c", 0.25, 0.25, 0.25], ["Sb", "24g", 0, 0.159, 0.3433]]}}, "notes_on_the_results": {"notes": ["The relaxed crystal is itself among the listed phases, one from the Materials Project, and the Materials Project or the COD lists a sample in its space group.", "No lower state came from starting with parallel or opposed spins. The first, coarse run had moments, which died in the relaxation.", "Its Fermi level lies about 0.8 eV below a gap of about 0.8 eV, with 2 holes between them for every 17 atoms."]}, "run_times": {"relaxation_and_ground_state": ["r²SCAN single point, 4 runs (17 atoms): from 12 s (5×5×5 k-mesh, light settings) to 19 s (6×6×6 k-mesh) on 4 vCPUs (AMD EPYC), summing to 63 s.", "r²SCAN single point, 5 runs (spin-polarised, light settings): from 9 s (17 atoms, 5×5×5 k-mesh) to 24 s (34 atoms, 54 k-points) on 16 vCPUs (AMD EPYC), summing to 76 s.", "r²SCAN relaxation, 2 runs (17 atoms, 5×5×5 k-mesh, spin-polarised, 4 steps): 13 to 17 s each on 16 vCPUs (AMD EPYC).", "r²SCAN single point with band energies (17 atoms, 5×5×5 k-mesh, bands at 35 k-points): 8 s on 16 vCPUs (AMD EPYC).", "r²SCAN single point with density of states (17 atoms, 4×4×4 k-mesh, 8×8×8 k-mesh for the density of states): 12 s on 16 vCPUs (AMD EPYC).", "r²SCAN+SOC single point with density of states (17 atoms, 4×4×4 k-mesh, 8×8×8 k-mesh for the density of states): 29 s on 16 vCPUs (AMD EPYC).", "Together these used 46 vCPU-minutes."]}}